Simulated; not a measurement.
{"subject": "A step of wet etching: the Si–Si bond of SiH(OSiH₃)₂–SiH₃, attacked in water by HF with H₃O⁺, with 3 further water molecules", "context": "The cluster is a free molecule that stands for one site of silicon's native oxide, with no lattice to hold it. The etchant is met in acidified HF. Clusters and etchants are crossed systematically, so this needn't be a workable etch, and one step's rate isn't a film's etch rate.", "cluster_smiles": "[SiH3]O[SiH:1](O[SiH3])[SiH3:2]", "etchant_smiles": "[FH:3].[OH3+]", "numbered_atoms": "1 is the centre, 2 leaves it, and 3 or an atom like it attacks. Protons on N, O, S and halogens are free to move, so the names are of the starting forms.", "total_charge": 1, "method": {"search": "A learned potential (OrbMol-v2), with a correction for the solvent that we fitted to DFT, searched at random for the complexes, intermediates and saddles, with protons passing directly or by way of the other molecules. It kept only paths on which the named etchant breaks the named bond, though a water may bind the centre too, and which leave the cluster's other bonds whole. So an attack by another of the molecules, on another bond or on a capping group may be faster. Most of that search ran on a quicker network that we taught to copy the potential, which then refined the lowest. All structures are closed shells, so no path by way of radicals, or of the solid's own electrons and holes, was searched.", "structures_and_vibrations": "B3LYP-D4 in PySCF, in a C-PCM continuum of water with SMD's radii (but at least 2 Å for metals), then converged the lowest candidates, followed each saddle downhill to both its ends by relaxations in short steps, and gave the vibrations, by differences of its forces. Its basis is def2-SVP on H to F, and def2-TZVP on heavier atoms without the main groups' f functions, with diffuse functions on N, chalcogens and halogens. Every structure, vibration and energy here is from DFT or beyond. ", "energies": "Final energies are single points by PySCF, in the def2-TZVPD basis with density fitting, in SMD's continuum of water at 25 °C, with SMD18's radii for Br and I and at least 2 Å for each metal. Elements past Kr have def2's scalar-relativistic core potentials, and there is no other relativity, no spin–orbit coupling and no counterpoise correction. The second continuum is C-PCM, with 1.2 times the van der Waals radii (1.32 Å for H, and at least 2.4 Å for metals) and no surface tensions. The values in a vacuum are on the same structures. There most ions with two or more negative charges don't bind their last electrons, which only the basis holds in. CCSD(T) is a composite estimate of its basis limit in a vacuum, with ωB97M-V's solvation energy added: Hartree–Fock in quadruple zeta, MP2's correlation extrapolated from triple and quadruple zeta (both by PySCF), and Psi4's DLPNO-CCSD(T) less its local MP2 in triple zeta, with its normal cut-offs, but for a tight one on pairs and looser ones on triples. The bases are jun-cc-pV(n+d)Z for H, B to F and Al to Cl, cc-pwCVnZ for the d block, and aug-cc-pwCVnZ less its highest diffuse shell for the heavier p block, with core potentials from Cu on. The d block's outer cores and the heavier p block's d shells are correlated, and other cores are frozen. On 14 small reactions of ours, the local approximation was 0.014 eV (0.6% of their mean size) from canonical CCSD(T) on average, and at most 0.04 eV (3%), and bound every complex a little too weakly.", "charges_and_bond_orders": "Charges, Wiberg's bond orders (both in intrinsic atomic orbitals) and frontier levels are ωB97M-V's in SMD. Atoms are numbered by their lines in that point's own structure, and angles are in degrees.", "free_energies": "A free energy adds to each method's energy the zero-point and thermal terms of a rigid rotor and harmonic oscillator, with Grimme's free-rotor entropy for soft modes, at 1 mol/L. Each state is the lowest arrangement that was found for it, with no symmetry number or entropy of conformers, so values are for one bond. Changes of conformer and of hydrogen bonds, the moves of protons away from an intermediate's centre or within the reactants' and products' complexes, and a metal's uptake of water are all taken to be fast.", "barriers_and_rates": "The barrier is the largest rise in free energy along the path, from the separate reactants, their complex, or any intermediate that is reached before that rise's top. B3LYP-D4, with estimated thermal terms, judges which minima off the path are so reached. But where such a minimum seemed deep enough to raise the barrier, and its way in lay within about 30 kJ/mol of that top, ωB97M-V at 25 °C settles it for all methods. Every method's barrier is along the path that is lowest by ωB97M-V, which needn't be its own lowest. Rates are Eyring's, with no tunnelling or recrossing. The continuum is that of pure water at 25 °C at every temperature, which is a rough stand-in for a hot or concentrated bath, and its own entropy is counted in the energy. Bringing molecules together costs a gas's entropy here, so a barrier from the separate reactants probably grows too fast with temperature, by roughly 15 kJ/mol in 100 K, and these rates give no reliable activation energy."}, "known_errors": "These calculations missed their check against measurements, in every method. On 31 measured rates of molecules in water, ωB97M-V's barriers are 13 kJ/mol (17%) off on average, which is over a hundredfold in rate. It orders 49 of 53 clearly different pairs of molecules' rates rightly, but its differences are about as far off as the measured ones are large. Against 19 etch rates of Si, Ge and their compounds, each taken as one site's barrier, it's 27 kJ/mol (30%) off, and orders only 16 of 21 clear pairs rightly, so it doesn't predict selectivities. Its 22 activation energies are 30 kJ/mol (51%) too low on average. No molecule tested an oxidation, fluoride's attack on Si, or any bond of Si or Ge but Si–O, and nothing tested HfO₂, ZrO₂, a low-k film or any III–V compound but AlN. For Si–Si and Si–H bonds, ωB97M-V's barriers are 4 kJ/mol (5%) off on average against five etch rates of silicon, in baths with no oxidant. In our own tests, three new searches in place of the one, with an earlier and less thorough way of following them up, moved 102 barriers by 4 kJ/mol (6%) on average, 13 of them by over 10, and by at most 26. Converging and vibrating the structures again in a triple-zeta basis on every atom moved 21 smaller cases' barriers by 1.2 kJ/mol (1.4%) on average, and by at most 4. The forces leave out the grid's response. Adding it, on a finer grid, moved 34 structures' free energies by 0.3 kJ/mol on average (0.4% of a typical barrier), and by at most 3.", "separate_reactants": {"about": "The zero of every level is the cluster alone at 1 mol/L, and the etchant together with its waters at 1 mol/L, each in the continuum. That leaves out the coming together of HF and H₃O⁺ from a dilute bath, whose free energy is +21 kJ/mol by ωB97M-V at 1 mol/L, from three waters round each.", "cluster": {"centre": "Si3", "centre's_charge": 1.24, "centre's_neighbours": [{"atoms": "Si3–Si4", "group": "SiH₃, which leaves", "length_ang": 2.351, "bond_order": 0.93, "charge": 0.31}, {"atoms": "Si3–O2", "group": "O(Si)", "length_ang": 1.641, "bond_order": 0.73, "charge": -1.01, "hydrogen_bonds_accepted": 0, "angle_from_the_leaving_atom": 110}, {"atoms": "Si3–O5", "group": "O(Si)", "length_ang": 1.641, "bond_order": 0.73, "charge": -1.01, "hydrogen_bonds_accepted": 0, "angle_from_the_leaving_atom": 110}, {"atoms": "Si3–H10", "group": "H", "length_ang": 1.479, "bond_order": 0.88, "charge": -0.18, "angle_from_the_leaving_atom": 114}], "highest_filled_eV": -9.711, "lowest_empty_eV": 0.897}, "etchant_with_its_waters": {"molecules": "HF + H₃O⁺ + 3 H₂O", "highest_filled_eV": -12.274, "imaginary_modes_counted_as_real_per_cm": ["30i"]}}, "mechanism": "associative: the centre takes a new group, and the bond breaks afterwards", "lowest_path_found": [{"point": "the reactants' complex", "molecules": "Si₄H₁₀O₂ + HF + H₃O⁺ + 3 H₂O", "free_energy_at_25_C_kJ_per_mol": {"ωB97M-V": 37.7, "PBE0-D3(BJ)": 33.6, "r²SCAN-D4": 37.0, "LC-ωPBE-D3(BJ)": 37.6, "ωB97M-V in C-PCM": 42.3}, "energy_without_thermal_terms_by_ωB97M-V_kJ_per_mol": -30.1, "centre": "Si3", "centre's_charge": 1.19, "centre's_neighbours": [{"atoms": "Si3–Si6", "group": "SiH₃, which leaves", "length_ang": 2.344, "bond_order": 0.95, "charge": 0.37}, {"atoms": "Si3–O2", "group": "O(Si)", "length_ang": 1.654, "bond_order": 0.73, "charge": -0.99, "hydrogen_bonds_accepted": 1, "angle_from_the_leaving_atom": 110}, {"atoms": "Si3–O4", "group": "O(Si)", "length_ang": 1.667, "bond_order": 0.69, "charge": -0.99, "hydrogen_bonds_accepted": 1, "angle_from_the_leaving_atom": 110}, {"atoms": "Si3–H15", "group": "H", "length_ang": 1.484, "bond_order": 0.88, "charge": -0.17, "angle_from_the_leaving_atom": 114}]}, {"point": "saddle 1", "what": "Between the two ends of its descents, Si3–F7 forms, H23 moves from O8 to O9 and H29 moves from F7 to O10.", "unstable_mode_per_cm": "148i", "that_mode_mostly_changes": ["Si3–F7", "F7–H29", "O10–H29"], "free_energy_at_25_C_kJ_per_mol": {"ωB97M-V": 65.6, "PBE0-D3(BJ)": 70.5, "r²SCAN-D4": 66.1, "LC-ωPBE-D3(BJ)": 67.8, "ωB97M-V in C-PCM": 77.1}, "energy_without_thermal_terms_by_ωB97M-V_kJ_per_mol": -6.8, "centre": "Si3", "centre's_charge": 1.2, "centre's_neighbours": [{"atoms": "Si3–Si6", "group": "SiH₃, which leaves", "length_ang": 2.34, "bond_order": 0.94, "charge": 0.35}, {"atoms": "Si3–O2", "group": "O(Si)", "length_ang": 1.763, "bond_order": 0.54, "charge": -0.99, "hydrogen_bonds_accepted": 1, "angle_from_the_leaving_atom": 99}, {"atoms": "Si3–O4", "group": "O(Si)", "length_ang": 1.653, "bond_order": 0.71, "charge": -1.0, "hydrogen_bonds_accepted": 0, "angle_from_the_leaving_atom": 117}, {"atoms": "Si3–F7", "group": "F", "length_ang": 2.089, "bond_order": 0.24, "charge": -0.6, "hydrogen_bonds_accepted": 1, "angle_from_the_leaving_atom": 81}, {"atoms": "Si3–H15", "group": "H", "length_ang": 1.48, "bond_order": 0.86, "charge": -0.19, "angle_from_the_leaving_atom": 122}], "other_changing_bonds": [{"atoms": "F7–H29", "length_ang": 1.266, "bond_order": 0.3}, {"atoms": "O8–H23", "length_ang": 1.408, "bond_order": 0.26}, {"atoms": "O9–H23", "length_ang": 1.072, "bond_order": 0.57}, {"atoms": "O10–H29", "length_ang": 1.107, "bond_order": 0.52}]}, {"point": "intermediate 1", "what": "an adduct", "molecules": "Si₄H₁₀O₂F⁻ + 2 H₃O⁺ + 2 H₂O", "free_energy_at_25_C_kJ_per_mol": {"ωB97M-V": 61.1, "PBE0-D3(BJ)": 65.9, "r²SCAN-D4": 61.8, "LC-ωPBE-D3(BJ)": 62.9, "ωB97M-V in C-PCM": 76.9}, "energy_without_thermal_terms_by_ωB97M-V_kJ_per_mol": -11.6, "centre": "Si3", "centre's_charge": 1.22, "centre's_neighbours": [{"atoms": "Si3–Si6", "group": "SiH₃, which leaves", "length_ang": 2.348, "bond_order": 0.93, "charge": 0.32}, {"atoms": "Si3–O2", "group": "O(Si)", "length_ang": 1.663, "bond_order": 0.7, "charge": -1.01, "hydrogen_bonds_accepted": 0, "angle_from_the_leaving_atom": 119}, {"atoms": "Si3–O4", "group": "O(Si)", "length_ang": 1.815, "bond_order": 0.49, "charge": -0.98, "hydrogen_bonds_accepted": 1, "angle_from_the_leaving_atom": 96}, {"atoms": "Si3–F7", "group": "F", "length_ang": 1.901, "bond_order": 0.34, "charge": -0.6, "hydrogen_bonds_accepted": 1, "angle_from_the_leaving_atom": 84}, {"atoms": "Si3–H15", "group": "H", "length_ang": 1.484, "bond_order": 0.85, "charge": -0.2, "angle_from_the_leaving_atom": 122}]}, {"point": "saddle 2", "what": "Between the two ends of its descents, Si3–Si6 breaks and H27 moves from O9 to Si6.", "unstable_mode_per_cm": "188i", "that_mode_mostly_changes": ["Si3–Si6", "Si6–H27"], "free_energy_at_25_C_kJ_per_mol": {"ωB97M-V": 116.1, "PBE0-D3(BJ)": 125.0, "r²SCAN-D4": 125.6, "LC-ωPBE-D3(BJ)": 134.1, "ωB97M-V in C-PCM": 146.0}, "energy_without_thermal_terms_by_ωB97M-V_kJ_per_mol": 44.1, "centre": "Si3", "centre's_charge": 1.66, "centre's_neighbours": [{"atoms": "Si3–Si6", "group": "SiH₃, which leaves", "length_ang": 3.25, "bond_order": 0.2, "charge": -0.24}, {"atoms": "Si3–O2", "group": "O(Si)", "length_ang": 1.614, "bond_order": 0.76, "charge": -1.0, "hydrogen_bonds_accepted": 0, "angle_from_the_leaving_atom": 83}, {"atoms": "Si3–O4", "group": "O(Si)", "length_ang": 1.659, "bond_order": 0.68, "charge": -0.98, "hydrogen_bonds_accepted": 1, "angle_from_the_leaving_atom": 84}, {"atoms": "Si3–F7", "group": "F", "length_ang": 1.638, "bond_order": 0.58, "charge": -0.61, "hydrogen_bonds_accepted": 0, "angle_from_the_leaving_atom": 172}, {"atoms": "Si3–H15", "group": "H", "length_ang": 1.459, "bond_order": 0.84, "charge": -0.19, "angle_from_the_leaving_atom": 71}], "other_changing_bonds": [{"atoms": "Si6–H27", "length_ang": 2.504, "bond_order": 0.05}]}, {"point": "the products' complex", "molecules": "Si₃H₇O₂F + SiH₄ + H₃O⁺ + 3 H₂O", "free_energy_at_25_C_kJ_per_mol": {"ωB97M-V": -111.5, "PBE0-D3(BJ)": -85.0, "r²SCAN-D4": -97.0, "LC-ωPBE-D3(BJ)": -95.2, "ωB97M-V in C-PCM": -108.8}, "energy_without_thermal_terms_by_ωB97M-V_kJ_per_mol": -165.4, "centre": "Si3", "centre's_charge": 1.75, "centre's_neighbours": [{"atoms": "Si3–Si6", "group": "SiH₄, which leaves", "length_ang": 4.412, "bond_order": 0, "charge": 0.57}, {"atoms": "Si3–O2", "group": "O(Si)", "length_ang": 1.597, "bond_order": 0.79, "charge": -1.01, "hydrogen_bonds_accepted": 0}, {"atoms": "Si3–O4", "group": "O(Si)", "length_ang": 1.626, "bond_order": 0.74, "charge": -1.01, "hydrogen_bonds_accepted": 1}, {"atoms": "Si3–F7", "group": "F", "length_ang": 1.621, "bond_order": 0.61, "charge": -0.57, "hydrogen_bonds_accepted": 1}, {"atoms": "Si3–H15", "group": "H", "length_ang": 1.463, "bond_order": 0.85, "charge": -0.19}]}], "barrier": {"at_25_C_kJ_per_mol": {"ωB97M-V": 116.1, "PBE0-D3(BJ)": 125.0, "r²SCAN-D4": 125.6, "LC-ωPBE-D3(BJ)": 134.1, "ωB97M-V in C-PCM": 146.0}, "range_over_the_methods_kJ_per_mol": 29.9, "that_range_as_percent_of_ωB97M-V's_barrier": 26, "by_ωB97M-V_it_runs": "from the separate reactants to saddle 2", "its_parts_by_ωB97M-V_kJ_per_mol": {"energy_in_a_vacuum": 159.3, "the_continuum": -115.2, "zero_point_energy": 14.0, "thermal_enthalpy": 0.3, "minus_T_times_entropy": 57.8}, "the_same_rise_by_the_structures'_B3LYP-D4_kJ_per_mol": 145.2}, "rates": [{"celsius": 25, "barrier_by_ωB97M-V_kJ_per_mol": 116.1, "log10_of_the_rate_per_second_with_1_mol_per_L_of_etchant_with_its_parts_together": {"ωB97M-V": -7.5, "PBE0-D3(BJ)": -9.1, "r²SCAN-D4": -9.2, "LC-ωPBE-D3(BJ)": -10.7, "ωB97M-V in C-PCM": -12.8}}, {"celsius": 80, "barrier_by_ωB97M-V_kJ_per_mol": 126.7, "log10_of_the_rate_per_second_with_1_mol_per_L_of_etchant_with_its_parts_together": {"ωB97M-V": -5.9, "PBE0-D3(BJ)": -7.2, "r²SCAN-D4": -7.3, "LC-ωPBE-D3(BJ)": -8.5, "ωB97M-V in C-PCM": -10.3}}], "another_path": {"mechanism": "direct: no adduct of the new group was found to lie on the path", "points": ["the reactants' complex", {"point": "saddle 3", "what": "Between the two ends of its descents, Si3–F7 forms, Si3–Si6 breaks, H26 moves from O10 to O9, H27 moves from O9 to Si6 and H30 moves from F7 to O11.", "unstable_mode_per_cm": "137i", "that_mode_mostly_changes": ["Si3–Si6"], "free_energy_at_25_C_kJ_per_mol": {"ωB97M-V": 128.1, "PBE0-D3(BJ)": 134.7, "r²SCAN-D4": 131.3, "LC-ωPBE-D3(BJ)": 145.3, "ωB97M-V in C-PCM": 155.6}, "energy_without_thermal_terms_by_ωB97M-V_kJ_per_mol": 53.9, "centre": "Si3", "centre's_charge": 1.6, "centre's_neighbours": [{"atoms": "Si3–Si6", "group": "SiH₃, which leaves", "length_ang": 3.022, "bond_order": 0.3, "charge": -0.18}, {"atoms": "Si3–O2", "group": "O(Si)", "length_ang": 1.615, "bond_order": 0.75, "charge": -1.0, "hydrogen_bonds_accepted": 0, "angle_from_the_leaving_atom": 76}, {"atoms": "Si3–O4", "group": "O(Si)", "length_ang": 1.65, "bond_order": 0.7, "charge": -1.0, "hydrogen_bonds_accepted": 1, "angle_from_the_leaving_atom": 91}, {"atoms": "Si3–F7", "group": "F", "length_ang": 1.687, "bond_order": 0.51, "charge": -0.58, "hydrogen_bonds_accepted": 1, "angle_from_the_leaving_atom": 171}, {"atoms": "Si3–H15", "group": "H", "length_ang": 1.458, "bond_order": 0.85, "charge": -0.18, "angle_from_the_leaving_atom": 81}], "other_changing_bonds": [{"atoms": "O9–H26", "length_ang": 1.392, "bond_order": 0.27}, {"atoms": "O10–H26", "length_ang": 1.08, "bond_order": 0.56}]}, "the products' complex"], "barrier_at_25_C_kJ_per_mol": {"ωB97M-V": 128.1, "PBE0-D3(BJ)": 134.7, "r²SCAN-D4": 131.3, "LC-ωPBE-D3(BJ)": 145.3, "ωB97M-V in C-PCM": 155.6}}, "net_reaction": {"about": "That bond's reaction with the neutral reagent, between separate molecules in the continuum with no explicit water, each at 1 mol/L but for water, which is pure. Against eight measured equilibria, ωB97M-V's net reactions are 28 kJ/mol (109%) too favourable for the four in which HF replaces a borate's OH, and 6 (47%) off on average for the rest. Against the NBS tables (Wagman et al., J. Phys. Chem. Ref. Data 11, Suppl. 2, 1982), ωB97M-V in SMD hydrates a lone HF 14 kJ/mol (43%) too weakly, and a water 4 kJ/mol (16%) too strongly, which by itself makes the side with HF too high.", "smiles": "F + [SiH3]O[SiH]([SiH3])O[SiH3] >> F[SiH](O[SiH3])O[SiH3] + [SiH4]", "free_energy_at_25_C_kJ_per_mol": {"ωB97M-V": -167.2, "PBE0-D3(BJ)": -143.8, "r²SCAN-D4": -162.8, "LC-ωPBE-D3(BJ)": -150.2, "CCSD(T)": -162.9, "ωB97M-V in C-PCM": -168.5}, "energy_without_thermal_terms_by_ωB97M-V_kJ_per_mol": -161.9}, "other_saddles_or_held_points": {"about": "These are the structures' own B3LYP-D4 energies, with no thermal terms, above the reactants' complex. None is on the paths above.", "list": [{"between": ["intermediate 1", "an intermediate with the bond broken and a new group on the centre"], "is_a_saddle": false, "energy_kJ_per_mol": 99.7, "changing_bonds_ang": ["Si–Si 3.82"]}, {"between": ["the reactants' complex", "an intermediate with the bond broken and a new group on the centre"], "is_a_saddle": true, "energy_kJ_per_mol": 104.2, "changing_bonds_ang": ["Si–Si 3.22", "O–H 1.49", "O–H 1.40", "O–H 1.07", "O–H 1.05"]}]}, "starts_in_the_search": 8558, "series": ["SiH–SiH₃, with SiH₃ or OSiH₃ on the centre, in which what changes is the number of OSiH₃ groups on the centre", "SiH(OSiH₃)₂–SiH₃ with each etchant"], "structures_ang": {"the separate cluster": ["Si -0.130 -2.521 0.706", "O -0.187 -1.541 -0.617", "Si -0.222 -0.019 -1.230", "Si -2.047 1.151 -0.322", "O 1.175 0.759 -0.861", "Si 2.127 1.476 0.278", "H 1.213 -2.439 1.330", "H -1.158 -2.097 1.688", "H -0.397 -3.907 0.261", "H -0.267 -0.149 -2.703", "H -3.322 0.463 -0.657", "H -2.097 2.537 -0.858", "H -1.918 1.218 1.158", "H 3.106 2.340 -0.419", "H 1.288 2.294 1.187", "H 2.836 0.436 1.060"], "the reactants' complex": ["Si -0.237 2.353 1.473", "O 0.408 0.830 1.220", "Si 1.838 0.239 0.636", "O 1.785 0.381 -1.024", "Si 2.770 1.061 -2.197", "Si 2.096 -2.014 1.227", "F -2.385 1.265 -1.583", "O -1.664 -1.069 1.491", "O -3.521 0.479 0.341", "O -0.579 -0.465 -2.096", "O -1.421 -2.432 -0.833", "H -1.548 2.160 2.123", "H 0.679 3.118 2.349", "H -0.389 3.043 0.173", "H 2.937 1.116 1.109", "H 3.362 2.305 -1.658", "H 3.834 0.097 -2.556", "H 1.905 1.340 -3.363", "H 3.508 -2.395 0.966", "H 1.795 -2.198 2.670", "H 1.200 -2.873 0.416", "H -0.773 -3.153 -0.789", "H -1.786 -1.438 2.380", "H -0.897 -0.461 1.546", "H -2.891 -0.108 0.847", "H -3.741 1.214 0.937", "H -2.903 0.931 -0.701", "H 0.282 -0.168 -1.700", "H -1.262 0.257 -1.923", "H -1.498 -2.078 0.089", "H -0.906 -1.337 -1.572"], "saddle 1": ["Si 1.963 -2.216 2.306", "O 1.347 -1.103 1.240", "Si 0.531 -1.363 -0.302", "O -0.948 -0.769 0.133", "Si -2.054 -0.790 1.346", "Si 1.874 -0.004 -1.654", "F -0.364 -1.747 -2.149", "O -0.737 2.387 1.028", "O 1.326 1.356 1.935", "O -2.107 -0.221 -2.663", "O -1.419 2.093 -1.648", "H 0.904 -3.171 2.715", "H 2.455 -1.467 3.485", "H 3.079 -2.967 1.682", "H 0.665 -2.836 -0.311", "H -1.449 -0.372 2.633", "H -3.151 0.135 0.984", "H -2.600 -2.163 1.502", "H 2.711 -0.869 -2.531", "H 1.062 0.881 -2.529", "H 2.796 0.857 -0.863", "H -1.856 0.687 -2.283", "H 0.455 1.813 1.509", "H -0.750 3.346 1.172", "H -0.930 2.254 0.067", "H 1.353 0.359 1.670", "H 2.115 1.782 1.554", "H -2.187 -0.121 -3.628", "H -1.295 -0.939 -2.439", "H -0.665 2.417 -2.171", "H -2.122 2.750 -1.790"], "intermediate 1": ["Si -1.802 0.142 1.752", "O -1.115 0.522 0.312", "Si -0.870 -0.125 -1.200", "O -0.732 -1.832 -0.598", "Si -1.660 -3.121 -1.070", "Si 1.271 -0.032 -2.159", "F -1.051 1.634 -1.897", "O 1.124 -2.245 1.050", "O -0.087 3.473 -0.600", "O 2.415 -0.123 1.385", "O 1.301 2.464 1.309", "H -1.934 1.397 2.530", "H -3.145 -0.459 1.552", "H -0.961 -0.811 2.517", "H -2.077 -0.441 -2.003", "H -3.087 -2.885 -0.743", "H -1.167 -4.310 -0.335", "H -1.535 -3.352 -2.531", "H 1.981 1.219 -1.776", "H 2.147 -1.182 -1.806", "H 1.131 -0.022 -3.643", "H -0.798 4.017 -0.216", "H 2.081 3.025 1.460", "H 1.644 -1.339 1.186", "H 0.726 -2.488 1.905", "H -0.522 2.699 -1.149", "H 0.460 3.070 0.176", "H 3.177 -0.076 0.786", "H 1.959 0.746 1.306", "H 0.341 -2.090 0.366", "H 0.789 2.526 2.135"], "saddle 2": ["Si -0.680 4.095 -0.894", "O -0.370 3.001 0.302", "Si 0.156 1.581 0.858", "O -0.982 0.374 0.810", "Si -2.122 -0.084 -0.344", "Si 0.528 0.914 -2.301", "F 0.180 1.831 2.477", "O -0.666 -1.374 2.724", "O 1.600 -1.849 -0.470", "O -0.094 -3.647 -0.884", "O 1.793 -1.720 2.167", "H 0.589 4.698 -1.360", "H -1.381 3.446 -2.023", "H -1.542 5.144 -0.301", "H 1.546 1.208 0.617", "H -3.222 -0.639 0.485", "H -2.608 1.087 -1.098", "H -1.614 -1.146 -1.233", "H -0.410 0.829 -3.492", "H 1.350 2.120 -2.724", "H 1.520 -0.160 -2.754", "H 1.681 -1.731 0.528", "H -0.823 -1.020 3.620", "H 2.218 -2.527 2.505", "H -0.885 -0.650 2.046", "H 0.875 -2.588 -0.665", "H 1.306 -1.001 -0.887", "H 0.257 -4.342 -1.466", "H -0.882 -3.305 -1.339", "H 0.343 -1.566 2.608", "H 2.338 -0.979 2.486"], "the products' complex": ["Si 1.019 2.582 -1.402", "O 1.513 1.165 -0.720", "Si 2.218 -0.075 -0.002", "O 1.601 -0.276 1.489", "Si 1.999 -0.631 3.075", "Si -0.688 -3.158 1.232", "F 1.808 -1.391 -0.854", "O -0.486 -0.963 -2.565", "O -2.116 0.275 -1.004", "O -2.780 2.519 -2.102", "O -1.136 0.759 1.317", "H 0.048 3.233 -0.496", "H 2.199 3.455 -1.597", "H 0.386 2.281 -2.704", "H 3.679 -0.001 0.006", "H 2.196 -2.090 3.210", "H 3.241 0.093 3.425", "H 0.867 -0.173 3.906", "H 0.715 -3.599 1.043", "H -0.766 -2.246 2.399", "H -1.547 -4.342 1.481", "H -2.349 1.170 -1.436", "H -1.161 -2.452 0.019", "H 0.303 -1.267 -2.083", "H -0.225 0.420 1.417", "H -0.894 -1.769 -2.918", "H -1.695 0.450 -0.085", "H -2.571 3.273 -1.527", "H -2.275 2.682 -2.915", "H -1.450 -0.221 -1.604", "H -1.652 0.296 1.995"], "saddle 3": ["Si 0.235 3.520 -1.905", "O 0.739 2.118 -1.211", "Si 0.740 0.791 -0.289", "O -0.684 0.371 0.431", "Si -2.281 0.291 -0.061", "Si -0.261 -0.158 -2.978", "F 1.473 1.449 1.081", "O -0.187 -1.047 2.776", "O -0.101 -2.809 -0.900", "O 0.942 -2.919 1.338", "O 1.744 0.407 3.456", "H 0.744 3.569 -3.293", "H -1.244 3.588 -1.899", "H 0.786 4.659 -1.131", "H 1.734 -0.247 -0.536", "H -3.060 0.405 1.194", "H -2.597 1.417 -0.963", "H -2.577 -1.004 -0.707", "H -1.124 0.992 -3.458", "H 1.003 0.128 -3.766", "H -0.841 -1.272 -3.836", "H 0.365 -3.389 -1.525", "H -0.931 -1.247 3.369", "H 0.920 -0.224 3.332", "H -0.538 -0.492 2.039", "H 0.493 -2.858 0.358", "H -0.119 -1.913 -1.334", "H 0.807 -3.819 1.689", "H 0.477 -2.269 1.958", "H 1.785 0.916 2.598", "H 1.557 1.042 4.174"]}, "run_times": ["search by a learned potential (OrbMol-v2) plus a model of solvation (31 atoms): 1,119 s on 32 vCPUs (AMD EPYC).", "convergence of saddles, with the descents to their ends, by B3LYP-D4 in C-PCM water, in PySCF, 4 runs (31 atoms): 765 to 1,537 s each on 16 vCPUs (AMD EPYC).", "relaxation of the lowest candidates by B3LYP-D4 in C-PCM water, in PySCF, 5 runs (31 atoms): 61 to 1,762 s each on 16 vCPUs (AMD EPYC).", "vibrations by B3LYP-D4 in C-PCM water, in PySCF, 6 runs (31 atoms): 665 to 881 s each on 32 vCPUs (AMD EPYC).", "search by a learned potential (OrbMol-v2) plus a model of solvation, 3 runs (13 to 16 atoms): 126 to 392 s each on 16 vCPUs (AMD EPYC).", "relaxation of the lowest candidates by B3LYP-D4 in C-PCM water, in PySCF, 5 runs (2 to 16 atoms): 12 to 241 s each on 4 vCPUs (AMD EPYC, Intel Xeon).", "vibrations by B3LYP-D4 in C-PCM water, in PySCF, 2 runs (13 to 16 atoms): 113 to 169 s each on 16 vCPUs (AMD EPYC, Intel Xeon).", "vibrations by B3LYP-D4 in C-PCM water, in PySCF, 3 runs (2 to 15 atoms): 7 to 311 s each on 4 vCPUs (AMD EPYC).", "search by a learned potential (OrbMol-v2) plus a model of solvation, 2 runs (2 to 5 atoms): 11 to 16 s each on 4 vCPUs (AMD EPYC).", "def2-TZVPD single points in PySCF, in four functionals in SMD water, and in ωB97M-V also in C-PCM and a vacuum, 6 runs (31 atoms): 534 to 922 s each on 8 vCPUs (AMD EPYC, Intel Xeon).", "def2-TZVPD single points in PySCF, in four functionals in SMD water, and in ωB97M-V also in C-PCM and a vacuum, 5 runs (2 to 16 atoms): 11 to 184 s each on 4 vCPUs (AMD EPYC)."]}